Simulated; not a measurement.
{"formula": "Zr5Pd", "space_group": "P4/mmm", "property": "orbital make-up of the electronic states", "method": {"name": "r²SCAN, with Löwdin's projections of the states", "program": "our DFT code", "known_error": "In our tests on 61 crystals, our DFT code and VASP agreed within 0.05 eV on a centre and 1 point on a share nine times in ten, but another choice of orbitals often changes a share by 10 to 60% of itself, and typically moves a centre by 0.1 eV, or by 0.3 for an early metal's d and 0.7 for a metal's p."}, "notes": ["Our DFT code projects the states on free atoms' orbitals, made orthogonal by Löwdin's method, and our own script averages over energy, so counts and shares are approximate.", "A shell's centre is the mean energy of the middle 80% of its filled states, over all its element's atoms, and its marks are the means around their 10% and 90% points. Its count includes its share of the bonds, so a formally empty shell has one too.", "Energies are from the Fermi level, and states are counted down to −12 eV, or −17 for Zr 4d. A shell may have gaps between its marks, so its centre is a mean and needn't be a level. Weight in a distant band can pull a mark far out, and the centre too.", "Densities of states are of both spins, and are converged to about 5%, except beside narrow peaks and in dips. Those at the Fermi level are averaged over about 0.1 eV, so beside a steep edge they take in its tail.", "The rest of the states lies in shells that aren't named, such as most elements' outer s, or in no orbital, as between the atoms. Most metals' empty p shells aren't projected on, so their neighbours' counts and shares take in part of that weight."], "structure": {"cell": {"a": 3.274, "c": 12.126}, "sites": [["Zr", "1a", 0, 0, 0], ["Zr", "2g", 0, 0, 0.3573], ["Zr", "2h", 0.5, 0.5, 0.1827], ["Pd", "1d", 0.5, 0.5, 0.5]], "relaxed_in": "r²SCAN", "starting_structure": "a calculated one from the Alexandria database"}, "values": {"filled_shells": {"Zr 4d": {"electrons_per_atom": 3.1, "centre_eV": -1.47, "lower_mark_eV": -3.4, "upper_mark_eV": -0.3}, "Pd 4d": {"electrons_per_atom": 9.2, "centre_eV": -3.85, "lower_mark_eV": -4.6, "upper_mark_eV": -2.3}}, "states_at_the_fermi_level_per_eV_per_atom": 1.04, "mean_states_per_eV_per_atom_in_ranges_from_the_fermi_level": {"−1.5 to 0 eV": 1.13, "−0.3 to 0 eV": 0.96, "0 to 0.3 eV": 1.2, "0 to 1.5 eV": 1.19}, "shares_at_the_fermi_level_percent": {"Zr 4d": 80, "Pd 4d": 4, "the rest": 16}, "states_at_the_fermi_level_per_eV_per_atom_of_its_element": {"Zr 4d": 0.99, "Pd 4d": 0.25}}, "ground_state": {"method": "r²SCAN", "program": "our DFT code", "energy_above_hull_meV_per_atom": 38, "magnetic_order": "none"}, "notes_on_the_results": {"notes": ["Within 1.5 eV of the Fermi level the density of states, per eV and atom and averaged over about 0.1 eV, is highest (1.49) at +1.10 eV. Within 1.5 eV of the Fermi level it is lowest (0.87) at +0.70 eV."]}, "run_times": {"this_property": ["Our DFT code, r²SCAN single point with density of states (6 atoms, 363 k-points, 2,400-point k-mesh for the density of states): 35 s on 4 vCPUs (AMD EPYC)."]}}